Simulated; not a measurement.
{"formula": "Ga3Al4", "space_group": "Immm", "property": "Bader charges", "method": {"name": "r²SCAN, with Bader's analysis of the density", "program": "our DFT code", "known_error": "In our tests on over 100 crystals, our DFT code's and VASP's mean charges of an element differed by 0.01 e in the median, and by about 0.3 e at most, in perchlorates, where our DFT code's match a calculation with all the electrons."}, "notes": ["Sites are numbered by element in the order of the structure's list, and are given only where an element's atoms differ by 0.05 e or more.", "A Bader charge is not an oxidation state: in a salt it's usually smaller, and in an alloy it also counts how the atoms share the space.", "Our own script averages the atoms' charges, and gives any maximum of the density on a bond between two like atoms of a non-metal or metalloid to those atoms.", "Electrons between the atoms, as in an electride, count as an atom's unless the density has a maximum there."], "values": {"mean_charges_e": {"Ga": -0.59, "Al": 0.44}, "charges_of_unlike_sites_e": {"Al1": 0.34, "Al2": 0.54}, "mean_basin_volumes_Å3": {"Ga": 19.1, "Al": 14.4}}, "structure": {"cell": {"a": 2.882, "b": 3.952, "c": 20.187}, "sites": [["Ga", "2a", 0, 0, 0], ["Ga", "4i", 0, 0, 0.1437], ["Al", "4i", 0, 0, 0.2852], ["Al", "4i", 0, 0, 0.4282]], "relaxed_in": "r²SCAN", "starting_structure": "a calculated one from the Alexandria database"}, "ground_state": {"method": "r²SCAN", "program": "our DFT code", "energy_above_hull_meV_per_atom": 83, "magnetic_order": "none"}, "run_times": {"this_property": ["Our DFT code, r²SCAN single point with Bader charges (7 atoms, 784 k-points): 15 s on 4 vCPUs (AMD EPYC)."]}}